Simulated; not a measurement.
{"formula": "KCrVCl6", "space_group": "P-31c", "property": "Bader charges", "method": {"name": "r²SCAN+U+rVV10 (U = 1 eV on Cr and 1 eV on V), with Bader's analysis of the density", "program": "our DFT code", "known_error": "In our tests on over 100 crystals, our DFT code's and VASP's mean charges of an element differed by 0.01 e in the median, and by about 0.3 e at most, in perchlorates, where our DFT code's match a calculation with all the electrons."}, "notes": ["A Bader charge is not an oxidation state: in a salt it's usually smaller, and in an alloy it also counts how the atoms share the space.", "Our own script averages the atoms' charges, and gives any maximum of the density on a bond between two like atoms of a non-metal or metalloid to those atoms.", "The remaining notes are on the crystal's structure and ground state.", "In our tests on five chlorides and bromides, the gap in r²SCAN with a U was up to 1.5 eV too narrow.", "r²SCAN+U+rVV10 can choose the wrong magnetic order, or give one to a crystal that really has none."], "caution": "The crystal's structure or ground state is in some doubt; see the notes after the results.", "structure": {"cell": {"a": 6.268, "c": 13.672}, "sites": [["K", "2b", 0, 0, 0], ["Cr", "2c", "1/3", "2/3", 0.25], ["V", "2d", "2/3", "1/3", 0.25], ["Cl", "12i", 0.0134, 0.3699, 0.1504]], "relaxed_in": "r²SCAN+U+rVV10 (U = 1 eV on Cr and 1 eV on V)", "starting_structure": "a calculated one from the Alexandria database"}, "values": {"mean_charges_e": {"K": 0.88, "Cr": 1.66, "V": 1.47, "Cl": -0.67}, "mean_basin_volumes_Å3": {"K": 21.6, "Cr": 9.2, "V": 11.1, "Cl": 30.3}}, "ground_state": {"method": "r²SCAN+U+rVV10", "program": "our DFT code", "energy_above_hull_meV_per_atom": 12, "magnetic_order": "ferromagnetic", "kind_of_order_is_decided_in_this_method": false}, "notes_on_the_results": {"notes": ["The basins leave out 4% of the cell, where the density is under 0.001 electrons per bohr³.", "The remaining notes are on the crystal's structure and ground state.", "The magnetic order is undecided, since the lowest states are too close to rank with confidence."]}, "run_times": {"this_property": ["Our DFT code, r²SCAN+U+rVV10 single point with Bader charges (18 atoms, 108 k-points, spin-polarised): 17 s on 16 vCPUs (AMD EPYC)."]}}